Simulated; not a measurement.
{"series": "Core levels of the products of the adsorption of Hhfac on β-Si₃N₄(0001)", "what_changes": "how the surface is ended", "about": "These values are gathered from the members' own records, and the series may have further members that aren't given here. A pair of members is compared in the methods that have both. The methods disagree on it if two put it in opposite orders, each by more than any stated margin, and it's otherwise too close to tell if one is within that margin. Signs are counted likewise. A percentage is null where the mean size is within the margin. Agreement between methods doesn't show that they're right.", "quantities": [{"quantity": "O 1s binding energy from the clean face's vacuum level, in eV", "methods_and_checks": ["Plane-wave PAW DFT in VASP 6.6.1, as the difference of total energies with and without a core hole, corrected on a surface for the hole's periodic images. Each functional takes the same structure, which r²SCAN+rVV10 in our DFT code relaxed, mostly from a learned potential's proposal. Each element's binding energies are tied to one measured line, so the functionals' agreement on their size shows little, and it's their changes between members that test them. The runs have a frozen core, and on our test molecules r²SCAN's 2p shifts of Al, Si, P and S were on average 6 to 7% larger than all-electron PySCF's, by up to 0.6 eV, and some metals' were off by as large a share or more. A small shift whose initial- and final-state parts nearly cancel can be off by a larger one. A member with unlike atoms of an element gives the sort that its note names. Unless the quantity names an element, that atom can be of another element from one member to the next, as the one that binds comes first. Outside metals each face has its own zero, its vacuum level, so a change of binding energy between faces includes that of their potentials, and spectra wouldn't show it as it stands. Members can differ in their site and coverage, and their own records have the known errors."], "members": [{"member": "bare β-Si₃N₄(0001)", "note": "1s of O in C5HF6O2, bonded to C, and to Si of the surface; its sort is unchecked against measurements", "r²SCAN": 537.64, "HSE06": 537.66, "PBEsol": 537.73}, {"member": "β-Si₃N₄(0001) with 6.0 NH₂ and 6.0 NH per nm²", "note": "1s of O in C5HF6O2 (which has no bond to the surface), bonded to C; its sort is unchecked against measurements", "r²SCAN": 535.14, "HSE06": 535.04, "PBEsol": 535.18}], "agreement": {"margin": 0.1, "all methods": {"on_each_member's_sign": {"agree": 2, "disagree": 0}, "on_each_pair's_order": {"agree": 1, "disagree": 0}}, "HSE06 against r²SCAN": {"on_each_member's_sign": {"agree": 2, "disagree": 0}, "on_each_pair's_order": {"agree": 1, "disagree": 0}, "mean_difference": -0.04, "mean_absolute_difference_as_percent_of_the_mean_size": 0.0, "mean_absolute_difference_in_changes_between_members_as_percent_of_their_mean_size": 4.8}, "PBEsol against r²SCAN": {"on_each_member's_sign": {"agree": 2, "disagree": 0}, "on_each_pair's_order": {"agree": 1, "disagree": 0}, "mean_difference": 0.065, "mean_absolute_difference_as_percent_of_the_mean_size": 0.0, "mean_absolute_difference_in_changes_between_members_as_percent_of_their_mean_size": 2.0}}}, {"quantity": "shift from free Hhfac's O bonded to C, in eV", "methods_and_checks": ["Plane-wave PAW DFT in VASP 6.6.1, as the difference of total energies with and without a core hole, corrected on a surface for the hole's periodic images. Each functional takes the same structure, which r²SCAN+rVV10 in our DFT code relaxed, mostly from a learned potential's proposal. Each element's binding energies are tied to one measured line, so the functionals' agreement on their size shows little, and it's their changes between members that test them. The runs have a frozen core, and on our test molecules r²SCAN's 2p shifts of Al, Si, P and S were on average 6 to 7% larger than all-electron PySCF's, by up to 0.6 eV, and some metals' were off by as large a share or more. A small shift whose initial- and final-state parts nearly cancel can be off by a larger one. A member with unlike atoms of an element gives the sort that its note names. Unless the quantity names an element, that atom can be of another element from one member to the next, as the one that binds comes first. Outside metals each face has its own zero, its vacuum level, so a change of binding energy between faces includes that of their potentials, and spectra wouldn't show it as it stands. Members can differ in their site and coverage, and their own records have the known errors."], "members": [{"member": "bare β-Si₃N₄(0001)", "note": "1s of O in C5HF6O2, bonded to C, and to Si of the surface; counted from free Hhfac's O bonded to C; its sort is unchecked against measurements", "HSE06": -1.26, "PBEsol": -1.22}, {"member": "β-Si₃N₄(0001) with 6.0 NH₂ and 6.0 NH per nm²", "note": "1s of O in C5HF6O2 (which has no bond to the surface), bonded to C; counted from free Hhfac's O bonded to C; its sort is unchecked against measurements", "r²SCAN": -3.77, "HSE06": -3.87, "PBEsol": -3.76}]}, {"quantity": "C 1s binding energy from the clean face's vacuum level, in eV", "methods_and_checks": ["Plane-wave PAW DFT in VASP 6.6.1, as the difference of total energies with and without a core hole, corrected on a surface for the hole's periodic images. Each functional takes the same structure, which r²SCAN+rVV10 in our DFT code relaxed, mostly from a learned potential's proposal. Each element's binding energies are tied to one measured line, so the functionals' agreement on their size shows little, and it's their changes between members that test them. The runs have a frozen core, and on our test molecules r²SCAN's 2p shifts of Al, Si, P and S were on average 6 to 7% larger than all-electron PySCF's, by up to 0.6 eV, and some metals' were off by as large a share or more. A small shift whose initial- and final-state parts nearly cancel can be off by a larger one. A member with unlike atoms of an element gives the sort that its note names. Unless the quantity names an element, that atom can be of another element from one member to the next, as the one that binds comes first. Outside metals each face has its own zero, its vacuum level, so a change of binding energy between faces includes that of their potentials, and spectra wouldn't show it as it stands. Members can differ in their site and coverage, and their own records have the known errors."], "members": [{"member": "bare β-Si₃N₄(0001)", "note": "1s of C in C5HF6O2, bonded to O and 2 C, and to N of the surface; its sort is unchecked against measurements", "r²SCAN": 293.69, "HSE06": 293.85, "PBEsol": 293.7}, {"member": "β-Si₃N₄(0001) with 6.0 NH₂ and 6.0 NH per nm²", "note": "1s of C in C5HF6O2 (which has no bond to the surface), bonded to O and 2 C; its own record has a doubt; its sort is unchecked against measurements. Its energy was slow to settle, probably as electrons drifted into a level that the hole pulls down, so every functional's value may include some or all of that transfer. Its values, but for PBEsol's, are from a second start, which stops sooner, with less transfer of electrons, and where a transfer is real the first may be the better.", "r²SCAN": 291.01, "HSE06": 291.21, "PBEsol": 290.91}], "agreement": {"margin": 0.1, "all methods": {"on_each_member's_sign": {"agree": 2, "disagree": 0}, "on_each_pair's_order": {"agree": 1, "disagree": 0}}, "HSE06 against r²SCAN": {"on_each_member's_sign": {"agree": 2, "disagree": 0}, "on_each_pair's_order": {"agree": 1, "disagree": 0}, "mean_difference": 0.18, "mean_absolute_difference_as_percent_of_the_mean_size": 0.1, "mean_absolute_difference_in_changes_between_members_as_percent_of_their_mean_size": 1.5}, "PBEsol against r²SCAN": {"on_each_member's_sign": {"agree": 2, "disagree": 0}, "on_each_pair's_order": {"agree": 1, "disagree": 0}, "mean_difference": -0.045, "mean_absolute_difference_as_percent_of_the_mean_size": 0.0, "mean_absolute_difference_in_changes_between_members_as_percent_of_their_mean_size": 4.1}}}, {"quantity": "shift from free Hhfac's C bonded to O and 2 C, in eV", "methods_and_checks": ["Plane-wave PAW DFT in VASP 6.6.1, as the difference of total energies with and without a core hole, corrected on a surface for the hole's periodic images. Each functional takes the same structure, which r²SCAN+rVV10 in our DFT code relaxed, mostly from a learned potential's proposal. Each element's binding energies are tied to one measured line, so the functionals' agreement on their size shows little, and it's their changes between members that test them. The runs have a frozen core, and on our test molecules r²SCAN's 2p shifts of Al, Si, P and S were on average 6 to 7% larger than all-electron PySCF's, by up to 0.6 eV, and some metals' were off by as large a share or more. A small shift whose initial- and final-state parts nearly cancel can be off by a larger one. A member with unlike atoms of an element gives the sort that its note names. Unless the quantity names an element, that atom can be of another element from one member to the next, as the one that binds comes first. Outside metals each face has its own zero, its vacuum level, so a change of binding energy between faces includes that of their potentials, and spectra wouldn't show it as it stands. Members can differ in their site and coverage, and their own records have the known errors."], "members": [{"member": "bare β-Si₃N₄(0001)", "note": "1s of C in C5HF6O2, bonded to O and 2 C, and to N of the surface; counted from free Hhfac's C bonded to O and 2 C (the mean of 2 such atoms, at 294.40 eV in r²SCAN, which lie from 294.33 to 294.47); its sort is unchecked against measurements", "r²SCAN": -0.71, "HSE06": -0.76, "PBEsol": -0.62}, {"member": "β-Si₃N₄(0001) with 6.0 NH₂ and 6.0 NH per nm²", "note": "1s of C in C5HF6O2 (which has no bond to the surface), bonded to O and 2 C; counted from free Hhfac's C bonded to O and 2 C (the mean of 2 such atoms, at 294.40 eV in r²SCAN, which lie from 294.33 to 294.47); its own record has a doubt; its sort is unchecked against measurements. Its energy was slow to settle, probably as electrons drifted into a level that the hole pulls down, so every functional's value may include some or all of that transfer. Its values, but for PBEsol's, are from a second start, which stops sooner, with less transfer of electrons, and where a transfer is real the first may be the better.", "r²SCAN": -3.39, "HSE06": -3.4, "PBEsol": -3.4}], "agreement": {"margin": 0.1, "all methods": {"on_each_member's_sign": {"agree": 2, "disagree": 0}, "on_each_pair's_order": {"agree": 1, "disagree": 0}}, "HSE06 against r²SCAN": {"on_each_member's_sign": {"agree": 2, "disagree": 0}, "on_each_pair's_order": {"agree": 1, "disagree": 0}, "mean_difference": -0.03, "mean_absolute_difference_as_percent_of_the_mean_size": 1.5, "mean_absolute_difference_in_changes_between_members_as_percent_of_their_mean_size": 1.5}, "PBEsol against r²SCAN": {"on_each_member's_sign": {"agree": 2, "disagree": 0}, "on_each_pair's_order": {"agree": 1, "disagree": 0}, "mean_difference": 0.04, "mean_absolute_difference_as_percent_of_the_mean_size": 2.4, "mean_absolute_difference_in_changes_between_members_as_percent_of_their_mean_size": 3.7}}}, {"quantity": "F 1s binding energy from the clean face's vacuum level, in eV", "methods_and_checks": ["Plane-wave PAW DFT in VASP 6.6.1, as the difference of total energies with and without a core hole, corrected on a surface for the hole's periodic images. Each functional takes the same structure, which r²SCAN+rVV10 in our DFT code relaxed, mostly from a learned potential's proposal. Each element's binding energies are tied to one measured line, so the functionals' agreement on their size shows little, and it's their changes between members that test them. The runs have a frozen core, and on our test molecules r²SCAN's 2p shifts of Al, Si, P and S were on average 6 to 7% larger than all-electron PySCF's, by up to 0.6 eV, and some metals' were off by as large a share or more. A small shift whose initial- and final-state parts nearly cancel can be off by a larger one. A member with unlike atoms of an element gives the sort that its note names. Unless the quantity names an element, that atom can be of another element from one member to the next, as the one that binds comes first. Outside metals each face has its own zero, its vacuum level, so a change of binding energy between faces includes that of their potentials, and spectra wouldn't show it as it stands. Members can differ in their site and coverage, and their own records have the known errors."], "members": [{"member": "bare β-Si₃N₄(0001)", "note": "1s of F in C5HF6O2, bonded to C; its sort is unchecked against measurements", "r²SCAN": 693.08, "HSE06": 693.07, "PBEsol": 693.07}, {"member": "β-Si₃N₄(0001) with 6.0 NH₂ and 6.0 NH per nm²", "note": "1s of F in C5HF6O2 (which has no bond to the surface), bonded to C; its sort is unchecked against measurements", "r²SCAN": 692.02, "HSE06": 692.04, "PBEsol": 691.99}], "agreement": {"margin": 0.1, "all methods": {"on_each_member's_sign": {"agree": 2, "disagree": 0}, "on_each_pair's_order": {"agree": 1, "disagree": 0}}, "HSE06 against r²SCAN": {"on_each_member's_sign": {"agree": 2, "disagree": 0}, "on_each_pair's_order": {"agree": 1, "disagree": 0}, "mean_difference": 0.005, "mean_absolute_difference_as_percent_of_the_mean_size": 0.0, "mean_absolute_difference_in_changes_between_members_as_percent_of_their_mean_size": 2.8}, "PBEsol against r²SCAN": {"on_each_member's_sign": {"agree": 2, "disagree": 0}, "on_each_pair's_order": {"agree": 1, "disagree": 0}, "mean_difference": -0.02, "mean_absolute_difference_as_percent_of_the_mean_size": 0.0, "mean_absolute_difference_in_changes_between_members_as_percent_of_their_mean_size": 1.9}}}, {"quantity": "shift from free Hhfac's F bonded to C, in eV", "methods_and_checks": ["Plane-wave PAW DFT in VASP 6.6.1, as the difference of total energies with and without a core hole, corrected on a surface for the hole's periodic images. Each functional takes the same structure, which r²SCAN+rVV10 in our DFT code relaxed, mostly from a learned potential's proposal. Each element's binding energies are tied to one measured line, so the functionals' agreement on their size shows little, and it's their changes between members that test them. The runs have a frozen core, and on our test molecules r²SCAN's 2p shifts of Al, Si, P and S were on average 6 to 7% larger than all-electron PySCF's, by up to 0.6 eV, and some metals' were off by as large a share or more. A small shift whose initial- and final-state parts nearly cancel can be off by a larger one. A member with unlike atoms of an element gives the sort that its note names. Unless the quantity names an element, that atom can be of another element from one member to the next, as the one that binds comes first. Outside metals each face has its own zero, its vacuum level, so a change of binding energy between faces includes that of their potentials, and spectra wouldn't show it as it stands. Members can differ in their site and coverage, and their own records have the known errors."], "members": [{"member": "bare β-Si₃N₄(0001)", "note": "1s of F in C5HF6O2, bonded to C; counted from free Hhfac's F bonded to C (the mean of 6 such atoms, at 694.49 eV in r²SCAN, which lie from 694.41 to 694.63); its sort is unchecked against measurements", "r²SCAN": -1.41, "HSE06": -1.46, "PBEsol": -1.38}, {"member": "β-Si₃N₄(0001) with 6.0 NH₂ and 6.0 NH per nm²", "note": "1s of F in C5HF6O2 (which has no bond to the surface), bonded to C; counted from free Hhfac's F bonded to C (the mean of 6 such atoms, at 694.49 eV in r²SCAN, which lie from 694.41 to 694.63); its sort is unchecked against measurements", "r²SCAN": -2.47, "HSE06": -2.49, "PBEsol": -2.46}], "agreement": {"margin": 0.1, "all methods": {"on_each_member's_sign": {"agree": 2, "disagree": 0}, "on_each_pair's_order": {"agree": 1, "disagree": 0}}, "HSE06 against r²SCAN": {"on_each_member's_sign": {"agree": 2, "disagree": 0}, "on_each_pair's_order": {"agree": 1, "disagree": 0}, "mean_difference": -0.035, "mean_absolute_difference_as_percent_of_the_mean_size": 1.8, "mean_absolute_difference_in_changes_between_members_as_percent_of_their_mean_size": 2.8}, "PBEsol against r²SCAN": {"on_each_member's_sign": {"agree": 2, "disagree": 0}, "on_each_pair's_order": {"agree": 1, "disagree": 0}, "mean_difference": 0.02, "mean_absolute_difference_as_percent_of_the_mean_size": 1.0, "mean_absolute_difference_in_changes_between_members_as_percent_of_their_mean_size": 1.9}}}, {"quantity": "shift from free Hhfac's C bonded to H and 2 C, in eV", "methods_and_checks": ["Plane-wave PAW DFT in VASP 6.6.1, as the difference of total energies with and without a core hole, corrected on a surface for the hole's periodic images. Each functional takes the same structure, which r²SCAN+rVV10 in our DFT code relaxed, mostly from a learned potential's proposal. Each element's binding energies are tied to one measured line, so the functionals' agreement on their size shows little, and it's their changes between members that test them. The runs have a frozen core, and on our test molecules r²SCAN's 2p shifts of Al, Si, P and S were on average 6 to 7% larger than all-electron PySCF's, by up to 0.6 eV, and some metals' were off by as large a share or more. A small shift whose initial- and final-state parts nearly cancel can be off by a larger one. A member with unlike atoms of an element gives the sort that its note names. Unless the quantity names an element, that atom can be of another element from one member to the next, as the one that binds comes first. Outside metals each face has its own zero, its vacuum level, so a change of binding energy between faces includes that of their potentials, and spectra wouldn't show it as it stands. Members can differ in their site and coverage, and their own records have the known errors."], "members": [{"member": "bare β-Si₃N₄(0001)", "note": "1s of C in C5HF6O2, bonded to H and 2 C, and to Si of the surface; counted from free Hhfac's C bonded to H and 2 C; its sort is unchecked against measurements", "r²SCAN": -1.61, "HSE06": -1.53, "PBEsol": -1.49}, {"member": "β-Si₃N₄(0001) with 6.0 NH₂ and 6.0 NH per nm²", "note": "1s of C in C5HF6O2 (which has no bond to the surface), bonded to H and 2 C; counted from free Hhfac's C bonded to H and 2 C; its sort is unchecked against measurements", "r²SCAN": -3.56, "HSE06": -3.63, "PBEsol": -3.52}], "agreement": {"margin": 0.1, "all methods": {"on_each_member's_sign": {"agree": 2, "disagree": 0}, "on_each_pair's_order": {"agree": 1, "disagree": 0}}, "HSE06 against r²SCAN": {"on_each_member's_sign": {"agree": 2, "disagree": 0}, "on_each_pair's_order": {"agree": 1, "disagree": 0}, "mean_difference": 0.005, "mean_absolute_difference_as_percent_of_the_mean_size": 2.9, "mean_absolute_difference_in_changes_between_members_as_percent_of_their_mean_size": 7.7}, "PBEsol against r²SCAN": {"on_each_member's_sign": {"agree": 2, "disagree": 0}, "on_each_pair's_order": {"agree": 1, "disagree": 0}, "mean_difference": 0.08, "mean_absolute_difference_as_percent_of_the_mean_size": 3.1, "mean_absolute_difference_in_changes_between_members_as_percent_of_their_mean_size": 4.1}}}, {"quantity": "shift from free Hhfac's C bonded to 3 F and C, in eV", "methods_and_checks": ["Plane-wave PAW DFT in VASP 6.6.1, as the difference of total energies with and without a core hole, corrected on a surface for the hole's periodic images. Each functional takes the same structure, which r²SCAN+rVV10 in our DFT code relaxed, mostly from a learned potential's proposal. Each element's binding energies are tied to one measured line, so the functionals' agreement on their size shows little, and it's their changes between members that test them. The runs have a frozen core, and on our test molecules r²SCAN's 2p shifts of Al, Si, P and S were on average 6 to 7% larger than all-electron PySCF's, by up to 0.6 eV, and some metals' were off by as large a share or more. A small shift whose initial- and final-state parts nearly cancel can be off by a larger one. A member with unlike atoms of an element gives the sort that its note names. Unless the quantity names an element, that atom can be of another element from one member to the next, as the one that binds comes first. Outside metals each face has its own zero, its vacuum level, so a change of binding energy between faces includes that of their potentials, and spectra wouldn't show it as it stands. Members can differ in their site and coverage, and their own records have the known errors."], "members": [{"member": "bare β-Si₃N₄(0001)", "note": "1s of C in C5HF6O2, bonded to 3 F and C; counted from free Hhfac's C bonded to 3 F and C (the mean of 2 such atoms, at 298.93 eV in r²SCAN, which lie from 298.76 to 299.11); its sort is unchecked against measurements", "r²SCAN": -1.78, "HSE06": -1.84, "PBEsol": -1.71}, {"member": "β-Si₃N₄(0001) with 6.0 NH₂ and 6.0 NH per nm²", "note": "1s of C in C5HF6O2 (which has no bond to the surface), bonded to 3 F and C; counted from free Hhfac's C bonded to 3 F and C (the mean of 2 such atoms, at 298.93 eV in r²SCAN, which lie from 298.76 to 299.11); its sort is unchecked against measurements", "r²SCAN": -2.97, "HSE06": -2.97, "PBEsol": -2.95}], "agreement": {"margin": 0.1, "all methods": {"on_each_member's_sign": {"agree": 2, "disagree": 0}, "on_each_pair's_order": {"agree": 1, "disagree": 0}}, "HSE06 against r²SCAN": {"on_each_member's_sign": {"agree": 2, "disagree": 0}, "on_each_pair's_order": {"agree": 1, "disagree": 0}, "mean_difference": -0.03, "mean_absolute_difference_as_percent_of_the_mean_size": 1.3, "mean_absolute_difference_in_changes_between_members_as_percent_of_their_mean_size": 5.0}, "PBEsol against r²SCAN": {"on_each_member's_sign": {"agree": 2, "disagree": 0}, "on_each_pair's_order": {"agree": 1, "disagree": 0}, "mean_difference": 0.045, "mean_absolute_difference_as_percent_of_the_mean_size": 1.9, "mean_absolute_difference_in_changes_between_members_as_percent_of_their_mean_size": 4.2}}}, {"quantity": "shift from the substrate's own line, of a surface atom that the species has changed, in eV", "methods_and_checks": ["Plane-wave PAW DFT in VASP 6.6.1, as the difference of total energies with and without a core hole, corrected on a surface for the hole's periodic images. Each functional takes the same structure, which r²SCAN+rVV10 in our DFT code relaxed, mostly from a learned potential's proposal. Each element's binding energies are tied to one measured line, so the functionals' agreement on their size shows little, and it's their changes between members that test them. The runs have a frozen core, and on our test molecules r²SCAN's 2p shifts of Al, Si, P and S were on average 6 to 7% larger than all-electron PySCF's, by up to 0.6 eV, and some metals' were off by as large a share or more. A small shift whose initial- and final-state parts nearly cancel can be off by a larger one. A member with unlike atoms of an element gives the sort that its note names. Unless the quantity names an element, that atom can be of another element from one member to the next, as the one that binds comes first. Outside metals each face has its own zero, its vacuum level, so a change of binding energy between faces includes that of their potentials, and spectra wouldn't show it as it stands. Members can differ in their site and coverage, and their own records have the known errors."], "members": [{"member": "bare β-Si₃N₄(0001)", "note": "2p3/2 of surface Si bonded to 3 N, and to O of the species; its sort is unchecked against measurements", "r²SCAN": 0.83, "HSE06": 0.85, "PBEsol": 0.79}, {"member": "β-Si₃N₄(0001) with 6.0 NH₂ and 6.0 NH per nm²", "note": "1s of surface N bonded to 3 H and Si; its sort is unchecked against measurements", "r²SCAN": 3.72, "HSE06": 3.75, "PBEsol": 3.46}], "agreement": {"margin": 0.1, "all methods": {"on_each_member's_sign": {"agree": 2, "disagree": 0}, "on_each_pair's_order": {"agree": 1, "disagree": 0}}, "HSE06 against r²SCAN": {"on_each_member's_sign": {"agree": 2, "disagree": 0}, "on_each_pair's_order": {"agree": 1, "disagree": 0}, "mean_difference": 0.025, "mean_absolute_difference_as_percent_of_the_mean_size": 1.1, "mean_absolute_difference_in_changes_between_members_as_percent_of_their_mean_size": 0.3}, "PBEsol against r²SCAN": {"on_each_member's_sign": {"agree": 2, "disagree": 0}, "on_each_pair's_order": {"agree": 1, "disagree": 0}, "mean_difference": -0.15, "mean_absolute_difference_as_percent_of_the_mean_size": 6.6, "mean_absolute_difference_in_changes_between_members_as_percent_of_their_mean_size": 7.6}}}]}